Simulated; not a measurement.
{"formula": "HfPd5", "space_group": "Cmmm", "property": "plasma frequency and Fermi velocity", "method": {"name": "r²SCAN", "program": "The DFT code and BoltzTraP2 26.3.1", "known_error": "In our tests on 28 metals, its plasma frequencies missed the measured ones by 13% in the median and were mostly too high, most of all in the magnets Fe and FeSn, at 1.7 and 2.6 times the measured."}, "notes": ["BoltzTraP2 interpolated the bands from 342 irreducible k-points. The sums over the Fermi surface are at 300 K, without spin–orbit coupling. The plasma frequency is Drude's, unscreened. All electrons are taken to have one mean free path λ, which isn't calculated. Correlations that make electrons heavier are left out."], "structure": {"cell": {"a": 3.997, "b": 11.711, "c": 3.988}, "sites": [["Hf", "2a", 0, 0, 0], ["Pd", "2c", 0.5, 0, 0.5], ["Pd", "4i", 0, 0.3363, 0], ["Pd", "4j", 0, 0.1662, 0.5]], "relaxed_in": "r²SCAN", "starting_structure": "a calculated one from the Materials Project"}, "values": {"plasma_frequency_eV": 4.18, "rms_fermi_velocity_1e5_m_per_s": 6.16, "resistivity_times_mean_free_path_1e-16_ohm_m2": 18.4, "lowest_plasma_frequency_eV": 3.86, "highest_plasma_frequency_eV": 4.39, "resistivity_times_mean_free_path_along_best_axis_1e-16_ohm_m2": 17.2, "resistivity_times_mean_free_path_along_worst_axis_1e-16_ohm_m2": 21.1}, "ground_state": {"method": "r²SCAN", "program": "dft", "energy_above_hull_meV_per_atom": 0, "magnetic_order": "none"}, "notes_on_the_results": {"notes": ["The plasma frequency is 4.39 eV along a, 4.27 along c and 3.86 along b, with a root mean square of 4.18. On their own k-mesh, these sums have 0.27 states per eV and atom at the Fermi level.", "The resistivity times λ is 17.2 × 10⁻¹⁶ Ω m² along a, 17.4 along c and 21.1 along b, with a harmonic mean of 18.4."]}, "run_times": {"this_property": ["r²SCAN single point with band energies, 2 runs (6 atoms, 480 k-points): 21 s (bands at 149 k-points) and 30 s (bands at 320 k-points) on 4 vCPUs (AMD EPYC).", "r²SCAN single point with band energies (6 atoms, 480 k-points, bands at 342 k-points): 10 s on 16 vCPUs (AMD EPYC).", "BoltzTraP2, band interpolation and Boltzmann transport, 2 runs (6 atoms, 5 bands): 10 s (149 irreducible k-points) and 11 s (342 irreducible k-points) on 4 vCPUs (AMD EPYC).", "Together these used 7.5 vCPU-minutes."]}}